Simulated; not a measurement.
{"formula": "CsNiScBr6", "space_group": "P312", "property": "relaxed structure and formation energy", "method": {"name": "r²SCAN+U+rVV10 (U = 2.4 eV on Ni)", "program": "dft", "known_error": "On oxides and halides with a U in our tests, it missed measured formation enthalpies by 0.03 eV per atom and volumes by 2% on average. Its competing phases and elements may have used any of our builds. Put on one zero, their energies agreed within 0.13 meV per atom in nine of ten, but about one magnetic run in fifty ended in another state."}, "notes": ["A learned potential took the relaxation's first steps, and DFT finished it. No distortion of lower symmetry was looked for, except any that an order of spins or orbitals brings, so the crystal may be unstable against one.", "The hull is built from a list of measured and predicted phases of these elements, in the same method. Most of those were relaxed by a learned potential and then loosely by DFT, which in a few left the potential's cell as it was.", "The energies of the metals with a U, and of O₂, F₂ and Cl₂, each have a shift that is fitted to measured formation enthalpies.", "Our list of phases has no other structure of this formula, so none was compared.", "In our tests on five chlorides and bromides, the gap in r²SCAN with a U was up to 1.5 eV too narrow.", "r²SCAN+U+rVV10 can choose the wrong magnetic order, or give one to a crystal that really has none."], "caution": "Some of these results are doubtful; see the notes after them.", "values": {"formation_energy_eV_per_atom": -1.524, "energy_above_hull_meV_per_atom": 66, "band_gap_eV": 2.86, "gap_is_direct": false, "least_direct_gap_eV": 3.08, "density_g_per_cm3": 3.75, "volume_Å3_per_atom": 35.24, "magnetic_order": "ferromagnetic", "kind_of_order_is_decided_in_this_method": false, "net_moment_μB_per_formula_unit": 2.0, "dimensions_of_bonding": 3, "is_polar": false, "nearest_neighbours_Å": {"Ni–Br": 2.57, "Sc–Br": 2.64, "Cs–Br": 3.56}, "neighbours": {"Cs": "6 Br at 3.56 Å", "Ni": "6 Br at 2.57 Å [NiBr₆ octahedron, angles 86 to 95°]", "Sc": "6 Br at 2.64 Å [ScBr₆ octahedron, angles 83 to 95°]", "Br": "1 Ni at 2.57 Å, 1 Sc at 2.64 Å (Ni–Br–Sc 96°) and 1 Cs at 3.56 Å"}, "shortest_distances_of_other_pairs_Å": {"Ni–Sc": 3.86}, "lowest_mixture_of_other_formulas": [{"formula": "Cs3Sc2Br9", "space_group": "P6_3/mmc", "share_of_atoms": 0.518, "formation_energy_eV_per_atom": -2.08, "structure_is_from": "the Materials Project"}, {"formula": "NiBr2", "space_group": "R-3m", "share_of_atoms": 0.333, "formation_energy_eV_per_atom": -0.666, "structure_is_from": "the Materials Project"}, {"formula": "ScBr3", "space_group": "R-3", "share_of_atoms": 0.148, "formation_energy_eV_per_atom": -1.954, "structure_is_by_analogy": true}], "energy_above_that_mixture_meV_per_atom": 66}, "structure": {"cell": {"a": 6.691, "c": 8.179}, "sites": [["Cs", "1a", 0, 0, 0], ["Ni", "1d", "1/3", "2/3", 0.5], ["Sc", "1f", "2/3", "1/3", 0.5], ["Br", "6l", 0.0088, 0.3679, 0.6824]], "relaxed_in": "r²SCAN+U+rVV10 (U = 2.4 eV on Ni)", "before_relaxation": {"source": "a calculated one from the Alexandria database", "space_group": "P312", "cell": {"a": 6.821, "c": 8.262}, "sites": [["Cs", "1a", 0, 0, 0], ["Ni", "1d", "1/3", "2/3", 0.5], ["Sc", "1f", "2/3", "1/3", 0.5], ["Br", "6l", 0.0103, 0.3779, 0.6812]]}}, "notes_on_the_results": {"notes": ["The lowest orders that were compared lie within 1 meV per magnetic atom of each other, so in this method the crystal would order only below about 10 K, if at all, unless other pairs of spins couple more strongly.", "Through its 6 Br, Ni shares edges with 3 Sc. Through its 6 Br, Sc shares edges with 3 Ni. That count leaves out Cs.", "The formation energy is relative to bcc Cs, Ni's fitted energy, hcp Sc (ferromagnetic in r²SCAN+rVV10, unlike the real metal; the moments lower that metal by about 40 meV per Sc atom) and solid Br₂.", "The magnetic order is undecided, since the lowest states are too close to rank with confidence.", "Occupations of the d shells' natural orbitals, out of 1 for each spin, with U = 2.4 eV on Ni: Ni, majority 1.00 × 5 and minority 1.00 × 3, 0.19 × 2.", "The band gap runs from the top of the valence bands at a point near k = (0, 0, 0.13) in the majority spin to the bottom of the conduction bands at a point near k = (0.67, −0.33, 0.2) in the other. The least direct gap within one spin lies at M. Here k is in the reciprocal axes of the conventional cell."]}, "run_times": {"relaxation_and_ground_state": ["The learned potential PET-OMat, first guess at the structure, which DFT may not use (9 atoms): 11 s on 4 vCPUs (AMD EPYC).", "r²SCAN+U+rVV10 single point, 4 runs (9 atoms): from 11 s (48 k-points, light settings) to 23 s (4×4×4 k-mesh, spin-polarised, light settings) on 4 vCPUs (Intel Xeon), summing to 66 s.", "r²SCAN+U+rVV10 single point, 3 runs (18 atoms, spin-polarised, light settings): from 9 s to 19 s (both of those: 32 k-points) on 16 vCPUs (Intel Xeon), summing to 38 s.", "r²SCAN+U+rVV10 relaxation, 3 runs (spin-polarised): from 10 s (9 atoms, 150 k-points, 2 steps) to 19 s (18 atoms, 75 k-points, 2 steps) on 16 vCPUs (Intel Xeon), summing to 44 s.", "r²SCAN+U+rVV10 single point with band energies, 2 runs (9 atoms, 150 k-points, spin-polarised): 23 s (bands at 39 k-points) and 28 s (bands at 30 k-points) on 16 vCPUs (Intel Xeon).", "Together these used 41 vCPU-minutes."]}}